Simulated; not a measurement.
{"series": "Ions by the loss of dmae from MMe2(dmae), in the gas", "what_changes": "the central atom, M", "about": "These values are gathered from the members' own records, and the series may have further members that aren't given here. A pair of members is compared in the methods that have both. The methods disagree on it if two put it in opposite orders, each by more than any stated margin, and it's otherwise too close to tell if one is within that margin. Signs are counted likewise. A percentage is null where the mean size is within the margin. Agreement between methods doesn't show that they're right.", "quantities": [{"quantity": "the threshold at 0 K of dissociative attachment, with the electron on what is lost, in eV", "methods_and_checks": ["A threshold is the least energy that an electron has to bring for the parts at rest, with no barrier or resonance calculated, and a negative one means that the step gives out energy. Single points in PySCF, in a triple-zeta basis with diffuse functions (quadruple zeta for CCSD(T)), on ωB97X-D3(BJ) structures, with a shared spin–orbit shift and, unless the value is vertical, zero-point energy. A member may never have been made. Each ion has the lowest form that any start reached. Other isomers weren't searched for, and may lie lower. Thresholds of attachment aren't checked against measurements."], "members": [{"member": "e⁻ + BMe2(dmae) → BMe2 + dmae⁻", "ωB97M-V": 4.24, "PBE0-D3(BJ)": 4.03, "r²SCAN-D4": 3.84, "B2GP-PLYP-D3(BJ)": 4.13, "CCSD(T)": 4.26}, {"member": "e⁻ + AlMe2(dmae) → AlMe2 + dmae⁻", "ωB97M-V": 4.22, "PBE0-D3(BJ)": 3.96, "r²SCAN-D4": 3.91, "B2GP-PLYP-D3(BJ)": 4.16, "CCSD(T)": 4.2}, {"member": "e⁻ + GaMe2(dmae) → GaMe2 + dmae⁻", "ωB97M-V": 2.98, "PBE0-D3(BJ)": 2.87, "r²SCAN-D4": 2.83, "B2GP-PLYP-D3(BJ)": 3.1}, {"member": "e⁻ + InMe2(dmae) → InMe2 + dmae⁻", "ωB97M-V": 2.34, "PBE0-D3(BJ)": 2.2, "r²SCAN-D4": 2.14, "B2GP-PLYP-D3(BJ)": 2.4}], "agreement": {"margin": 0.05, "all methods": {"on_each_member's_sign": {"agree": 4, "disagree": 0}, "on_each_pair's_order": {"agree": 5, "disagree": 1}}, "PBE0-D3(BJ) against ωB97M-V": {"on_each_member's_sign": {"agree": 4, "disagree": 0}, "on_each_pair's_order": {"agree": 5, "disagree": 0, "too_close_to_tell": 1}, "mean_difference": -0.18, "mean_absolute_difference_as_percent_of_the_mean_size": 5.2, "mean_absolute_difference_in_changes_between_members_as_percent_of_their_mean_size": 7.5}, "r²SCAN-D4 against ωB97M-V": {"on_each_member's_sign": {"agree": 4, "disagree": 0}, "on_each_pair's_order": {"agree": 5, "disagree": 0, "too_close_to_tell": 1}, "mean_difference": -0.265, "mean_absolute_difference_as_percent_of_the_mean_size": 7.7, "mean_absolute_difference_in_changes_between_members_as_percent_of_their_mean_size": 12.4}, "B2GP-PLYP-D3(BJ) against ωB97M-V": {"on_each_member's_sign": {"agree": 4, "disagree": 0}, "on_each_pair's_order": {"agree": 5, "disagree": 0, "too_close_to_tell": 1}, "mean_difference": 0.0025, "mean_absolute_difference_as_percent_of_the_mean_size": 2.5, "mean_absolute_difference_in_changes_between_members_as_percent_of_their_mean_size": 11.7}, "CCSD(T) against ωB97M-V": {"on_each_member's_sign": {"agree": 2, "disagree": 0}, "on_each_pair's_order": {"agree": 0, "disagree": 0, "too_close_to_tell": 1}, "mean_difference": 0.0, "mean_absolute_difference_as_percent_of_the_mean_size": 0.5, "mean_absolute_difference_in_changes_between_members_as_percent_of_their_mean_size": null}}}, {"quantity": "the threshold at 0 K of dissociative ionisation, in eV", "methods_and_checks": ["A threshold is the least energy that an electron has to bring for the parts at rest, with no barrier or resonance calculated, and a negative one means that the step gives out energy. Single points in PySCF, in a triple-zeta basis with diffuse functions (quadruple zeta for CCSD(T)), on ωB97X-D3(BJ) structures, with a shared spin–orbit shift and, unless the value is vertical, zero-point energy. A member may never have been made. Each ion has the lowest form that any start reached. Other isomers weren't searched for, and may lie lower. The check that follows covers only the members that are marked as within it. On 16 measured thresholds of dissociative ionisation (of halomethanes, three hydrides and three carbonyls), ωB97M-V is off by a mean of 0.25 eV (2.1%), which passes the limit of 3% that was set beforehand, as do its trends."], "members": [{"member": "e⁻ + BMe2(dmae) → BMe2⁺ + dmae + 2 e⁻", "ωB97M-V": 11.84, "PBE0-D3(BJ)": 11.67, "r²SCAN-D4": 11.45, "B2GP-PLYP-D3(BJ)": 11.94, "CCSD(T)": 12.17}, {"member": "e⁻ + AlMe2(dmae) → AlMe2⁺ + dmae + 2 e⁻", "ωB97M-V": 11.95, "PBE0-D3(BJ)": 11.72, "r²SCAN-D4": 11.68, "B2GP-PLYP-D3(BJ)": 12.09, "CCSD(T)": 12.21}, {"member": "e⁻ + GaMe2(dmae) → GaMe2⁺ + dmae + 2 e⁻", "ωB97M-V": 10.6, "PBE0-D3(BJ)": 10.35, "r²SCAN-D4": 10.33, "B2GP-PLYP-D3(BJ)": 10.8}, {"member": "e⁻ + InMe2(dmae) → InMe2⁺ + dmae + 2 e⁻", "ωB97M-V": 9.89, "PBE0-D3(BJ)": 9.57, "r²SCAN-D4": 9.54, "B2GP-PLYP-D3(BJ)": 10.01}], "agreement": {"margin": 0.05, "all methods": {"on_each_member's_sign": {"agree": 4, "disagree": 0}, "on_each_pair's_order": {"agree": 5, "disagree": 0, "too_close_to_tell": 1}}, "PBE0-D3(BJ) against ωB97M-V": {"on_each_member's_sign": {"agree": 4, "disagree": 0}, "on_each_pair's_order": {"agree": 5, "disagree": 0, "too_close_to_tell": 1}, "mean_difference": -0.242, "mean_absolute_difference_as_percent_of_the_mean_size": 2.2, "mean_absolute_difference_in_changes_between_members_as_percent_of_their_mean_size": 6.3}, "r²SCAN-D4 against ωB97M-V": {"on_each_member's_sign": {"agree": 4, "disagree": 0}, "on_each_pair's_order": {"agree": 6, "disagree": 0}, "mean_difference": -0.32, "mean_absolute_difference_as_percent_of_the_mean_size": 2.9, "mean_absolute_difference_in_changes_between_members_as_percent_of_their_mean_size": 5.9}, "B2GP-PLYP-D3(BJ) against ωB97M-V": {"on_each_member's_sign": {"agree": 4, "disagree": 0}, "on_each_pair's_order": {"agree": 6, "disagree": 0}, "mean_difference": 0.14, "mean_absolute_difference_as_percent_of_the_mean_size": 1.3, "mean_absolute_difference_in_changes_between_members_as_percent_of_their_mean_size": 4.3}, "CCSD(T) against ωB97M-V": {"on_each_member's_sign": {"agree": 2, "disagree": 0}, "on_each_pair's_order": {"agree": 0, "disagree": 0, "too_close_to_tell": 1}, "mean_difference": 0.295, "mean_absolute_difference_as_percent_of_the_mean_size": 2.5, "mean_absolute_difference_in_changes_between_members_as_percent_of_their_mean_size": 63.6}}}, {"quantity": "the threshold at 0 K of dissociative attachment, with the electron on what remains, in eV", "methods_and_checks": ["A threshold is the least energy that an electron has to bring for the parts at rest, with no barrier or resonance calculated, and a negative one means that the step gives out energy. Single points in PySCF, in a triple-zeta basis with diffuse functions (quadruple zeta for CCSD(T)), on ωB97X-D3(BJ) structures, with a shared spin–orbit shift and, unless the value is vertical, zero-point energy. A member may never have been made. Each ion has the lowest form that any start reached. Other isomers weren't searched for, and may lie lower. Thresholds of attachment aren't checked against measurements."], "members": [{"member": "e⁻ + BMe2(dmae) → BMe2⁻ + dmae", "ωB97M-V": 5.92, "PBE0-D3(BJ)": 5.71, "r²SCAN-D4": 5.49, "B2GP-PLYP-D3(BJ)": 5.99, "CCSD(T)": 5.93}, {"member": "e⁻ + AlMe2(dmae) → AlMe2⁻ + dmae", "ωB97M-V": 5.03, "PBE0-D3(BJ)": 4.75, "r²SCAN-D4": 4.7, "B2GP-PLYP-D3(BJ)": 5.18, "CCSD(T)": 5.06}, {"member": "e⁻ + GaMe2(dmae) → GaMe2⁻ + dmae", "ωB97M-V": 3.74, "PBE0-D3(BJ)": 3.55, "r²SCAN-D4": 3.44, "B2GP-PLYP-D3(BJ)": 3.99}, {"member": "e⁻ + InMe2(dmae) → InMe2⁻ + dmae", "ωB97M-V": 2.85, "PBE0-D3(BJ)": 2.61, "r²SCAN-D4": 2.47, "B2GP-PLYP-D3(BJ)": 2.99}], "agreement": {"margin": 0.05, "all methods": {"on_each_member's_sign": {"agree": 4, "disagree": 0}, "on_each_pair's_order": {"agree": 6, "disagree": 0}}, "PBE0-D3(BJ) against ωB97M-V": {"on_each_member's_sign": {"agree": 4, "disagree": 0}, "on_each_pair's_order": {"agree": 6, "disagree": 0}, "mean_difference": -0.23, "mean_absolute_difference_as_percent_of_the_mean_size": 5.2, "mean_absolute_difference_in_changes_between_members_as_percent_of_their_mean_size": 2.9}, "r²SCAN-D4 against ωB97M-V": {"on_each_member's_sign": {"agree": 4, "disagree": 0}, "on_each_pair's_order": {"agree": 6, "disagree": 0}, "mean_difference": -0.36, "mean_absolute_difference_as_percent_of_the_mean_size": 8.2, "mean_absolute_difference_in_changes_between_members_as_percent_of_their_mean_size": 4.2}, "B2GP-PLYP-D3(BJ) against ωB97M-V": {"on_each_member's_sign": {"agree": 4, "disagree": 0}, "on_each_pair's_order": {"agree": 6, "disagree": 0}, "mean_difference": 0.152, "mean_absolute_difference_as_percent_of_the_mean_size": 3.5, "mean_absolute_difference_in_changes_between_members_as_percent_of_their_mean_size": 5.2}, "CCSD(T) against ωB97M-V": {"on_each_member's_sign": {"agree": 2, "disagree": 0}, "on_each_pair's_order": {"agree": 1, "disagree": 0}, "mean_difference": 0.02, "mean_absolute_difference_as_percent_of_the_mean_size": 0.4, "mean_absolute_difference_in_changes_between_members_as_percent_of_their_mean_size": 2.2}}}]}